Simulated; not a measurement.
{"material": "amorphous SiO₂/largely crystalline HfO₂ with an oxide layer of 75% Li and 25% Pb", "family": "dipole layers between amorphous silica and largely crystalline hafnia", "design": {"dopant": "Li", "codopant": "Pb", "share": 25}, "added_cations_1e14_per_cm2": {"Li": 5.44, "Pb": 1.81}, "method": "Learned potentials made this structure. NEP89 quenched the two films, and PET-MAD relaxed them, and then, with every mass set to 25 u, melted the middle of the stack at 5000 K, held it at 3200 K for 4.5 ps, cooled it to 1400 K in 9 ps and then to 100 K, and relaxed it. r²SCAN at 500 eV (PAW, Γ point, dipole correction) then relaxed it for up to 12 steps, towards 0.12 eV/Å. Atoms tagged 0 stayed where the potentials put them, and those tagged 2 moved as one body. The undoped stacks' and crystalline oxides' values were calculated beforehand in the DFT code, with the same PAW files. A threshold shift is the vacuum step of a blank, which is the same stack with a layer of HfO₂, less this stack's.", "check_against_measurements": "This method missed its check: for six elements, differences between mean shifts were 0.32 V off, where 0.25 was allowed and predicting no change gives 0.44. That supports a large change's direction, and not its size. The other quantities are unchecked. No measured shift was compared for Li. No measured shift was compared for Pb.", "limits": "There is no silicon channel, gate metal or fixed charge, and the layer was put at the interface by hand. The potentials have no explicit long-range electrostatics. PET-MAD's energies favour large dipoles more than r²SCAN's do, so it probably exaggerates differences between layers. The slab's free faces can set its gap. The melt's height is fixed by an assumed volume for each oxide, which the added thickness mostly repeats.", "note": "This is one small glass. Its step scatters from glass to glass by 0.6 to 1.2 V, depending on the layer, so only the mean of many is a prediction. A state's shares are as the DFT code divides it among the atoms, and another division would give other shares.", "zero_of_the_shifts": "The blank only adds HfO₂ to HfO₂, which should shift nothing, yet its vacuum step lies 0.26 ± 0.05 V from that of the stack with no layer, for an unknown cause. So the zero of these shifts is unsure by about that much, and those from the blank were mostly more negative than the measured ones.", "threshold_shift_of_all_cells_V": {"mean": -0.996, "standard_error": 0.079, "cells": 126, "mean_from_the_stack_with_no_layer": -0.726}, "r2SCAN": {"vacuum_step_hafnia_less_silica_eV": -0.6, "slab_gap_eV": 4.226, "highest_filled_state_shares": {"O": 0.83, "Si": 0.0, "Hf": 0.04, "Pb": 0.12, "Li": 0.01}, "lowest_empty_state_shares": {"O": 0.64, "Si": 0.28, "Hf": 0.01, "Pb": 0.05, "Li": 0.02}, "threshold_shift_V": -0.376, "largest_force_left_eV_per_angstrom": 0.09, "dopants": {"Li": {"effective_coordination_number": 3.29, "oxygen_bond_angstrom": 1.964, "share_of_its_oxygens_on_Si": 0.42, "share_of_its_oxygens_on_Hf": 0.68}, "Pb": {"effective_coordination_number": 3.2, "oxygen_bond_angstrom": 2.349, "share_of_its_oxygens_on_Si": 0.0, "share_of_its_oxygens_on_Hf": 1.0}}, "Si_O_Si_bridges": 45, "oxygens_on_one_Si": 6, "O_O_bonds": 0}, "structure_from_the_learned_potentials": {"cell_angstrom": [10.5, 10.5, 28.0], "elements": "O O O O O O Si O Si Si Si O O O O O Si Si Si O O O O O O Si Si Si O O O Si O O O O Si O O O O Si O O O O Si Si O O Si Si O O Si O O O O O Si Si Si Si O O O Si O O O Si O O Hf O O Hf O Hf O O O Hf O Hf O O O O Hf O Hf Hf Hf Hf O O O O O O Hf O O O Hf O Hf O O O O Hf O O Hf Hf O O O Hf O O Hf O Hf O O O Hf Hf O O O Hf Hf O O O O Hf O O O Pb Li Li O O O O Li Li Li Pb Li", "tags": "1011100110110100010100100110001000010111100100001000111100111110010101012111221222212211122121112112112221111211222212122112211221112212211122211111111111111", "positions_angstrom": [[8.077, 2.669, 9.815], [5.072, 6.774, 6.487], [5.17, 6.468, 10.065], [8.773, 4.307, 11.867], [1.004, 8.267, 11.808], [7.881, 7.636, 6.15], [1.552, 8.604, 6.492], [7.191, 7.925, 10.806], [3.908, 5.494, 9.875], [4.148, 9.952, 6.325], [7.466, 9.536, 10.951], [4.028, 4.008, 10.538], [2.979, 3.093, 6.394], [3.944, 9.656, 12.737], [3.766, 5.393, 8.217], [9.77, 1.144, 8.582], [4.413, 2.364, 6.626], [4.003, 8.332, 13.778], [8.202, 1.289, 8.986], [6.412, 3.548, 11.4], [1.189, 4.68, 7.976], [5.832, 3.13, 6.318], [0.303, 10.465, 12.881], [2.469, 7.542, 7.357], [9.342, 5.638, 5.429], [1.352, 6.851, 11.161], [4.638, 0.286, 11.752], [9.357, 4.074, 5.876], [6.7, 7.83, 8.342], [0.802, 9.751, 7.356], [0.916, 6.916, 9.634], [0.252, 5.694, 8.837], [4.373, 0.968, 5.778], [9.897, 6.681, 7.837], [2.63, 5.498, 5.894], [7.486, 5.443, 9.79], [3.447, 0.871, 8.779], [9.502, 7.899, 14.206], [0.551, 10.052, 10.071], [4.577, 1.875, 12.272], [0.527, 5.801, 12.1], [7.42, 2.819, 6.598], [1.883, 1.278, 8.596], [7.213, 5.958, 13.616], [0.444, 3.66, 5.788], [4.423, 2.023, 8.214], [1.805, 4.212, 6.519], [0.62, 0.262, 8.595], [4.708, 8.735, 15.148], [3.784, 10.035, 7.918], [9.432, 7.019, 6.297], [6.34, 7.835, 6.764], [6.196, 10.258, 11.655], [10.182, 4.662, 9.921], [6.674, 6.87, 9.684], [0.683, 3.13, 12.046], [8.34, 2.939, 5.19], [7.462, 1.465, 7.531], [2.868, 6.239, 10.977], [3.865, 0.423, 10.312], [4.887, 3.428, 11.828], [10.386, 4.355, 11.539], [5.665, 5.741, 13.823], [3.541, 6.37, 6.942], [8.438, 3.956, 7.274], [7.66, 10.415, 9.609], [2.795, 9.296, 5.62], [7.733, 4.032, 10.638], [5.598, 9.187, 6.2], [8.943, 9.397, 11.633], [0.24, 7.899, 5.753], [0.092, 9.602, 11.555], [7.834, 3.257, 20.792], [3.639, 10.283, 17.123], [2.307, 6.812, 18.682], [9.013, 3.365, 16.99], [7.833, 10.258, 20.793], [3.995, 1.503, 21.289], [4.058, 3.411, 17.212], [1.33, 6.752, 22.384], [7.877, 1.505, 22.75], [10.362, 6.754, 20.991], [10.361, 3.254, 20.993], [7.883, 3.187, 18.646], [2.624, 5.003, 22.761], [1.33, 3.252, 22.385], [8.852, 6.37, 16.936], [2.538, 7.561, 13.948], [9.094, 1.519, 19.175], [7.877, 5.004, 22.748], [6.584, 3.251, 22.379], [0.848, 7.053, 17.056], [9.247, 5.003, 21.277], [2.652, 3.417, 18.618], [4.955, 5.238, 17.292], [9.547, 10.09, 14.6], [0.184, 1.502, 22.805], [1.29, 5.06, 18.666], [1.244, 8.549, 19.069], [5.438, 1.502, 22.81], [6.73, 1.682, 18.088], [6.128, 9.594, 18.111], [1.33, 10.251, 22.385], [0.183, 5.004, 22.807], [2.584, 6.756, 20.803], [6.597, 4.736, 18.397], [10.384, 4.916, 17.155], [9.086, 4.989, 19.146], [7.776, 10.448, 18.513], [10.36, 10.252, 20.994], [5.34, 5.39, 15.356], [3.456, 1.541, 19.172], [5.108, 10.252, 20.998], [6.584, 6.751, 22.378], [2.625, 1.506, 22.762], [5.437, 8.501, 22.81], [4.771, 8.558, 17.147], [9.247, 1.503, 21.277], [0.917, 0.239, 17.766], [2.582, 3.257, 20.802], [7.835, 6.756, 20.792], [7.793, 6.569, 18.573], [3.562, 6.787, 17.096], [2.625, 8.505, 22.759], [3.997, 8.502, 21.288], [8.876, 10.052, 16.822], [10.444, 8.898, 17.561], [5.437, 5.002, 22.81], [7.876, 8.504, 22.747], [1.213, 2.976, 17.285], [2.556, 10.203, 18.765], [0.774, 7.234, 14.927], [0.183, 8.501, 22.807], [5.108, 3.252, 20.998], [0.692, 9.172, 15.668], [6.584, 10.251, 22.379], [9.248, 8.502, 21.277], [10.383, 1.449, 15.002], [6.133, 7.04, 17.566], [8.855, 8.468, 18.998], [5.109, 6.751, 20.996], [3.995, 5.002, 21.289], [2.582, 10.258, 20.803], [3.79, 5.144, 19.152], [0.352, 5.293, 15.25], [8.441, 2.653, 14.67], [3.255, 5.864, 12.923], [0.605, 1.749, 13.107], [3.768, 8.468, 19.108], [7.926, 0.552, 14.234], [4.734, 4.526, 13.032], [4.844, 7.043, 13.172], [8.41, 7.056, 12.74], [8.21, 6.578, 15.15], [4.896, 1.416, 17.75], [2.0, 1.35, 15.823], [10.223, 1.76, 17.573]]}, "structure_after_r2SCAN": {"cell_angstrom": [10.5, 10.5, 28.0], "elements": "O O O O O O Si O Si Si Si O O O O O Si Si Si O O O O O O Si Si Si O O O Si O O O O Si O O O O Si O O O O Si Si O O Si Si O O Si O O O O O Si Si Si Si O O O Si O O O Si O O Hf O O Hf O Hf O O O Hf O Hf O O O O Hf O Hf Hf Hf Hf O O O O O O Hf O O O Hf O Hf O O O O Hf O O Hf Hf O O O Hf O O Hf O Hf O O O Hf Hf O O O Hf Hf O O O O Hf O O O Pb Li Li O O O O Li Li Li Pb Li", "tags": "1011100110110100010100100110001000010111100100001000111100111110010101012111221222212211122121112112112221111211222212122112211221112212211122211111111111111", "positions_angstrom": [[8.052, 2.677, 9.797], [5.072, 6.774, 6.487], [5.183, 6.508, 10.048], [8.895, 4.147, 11.878], [0.941, 8.291, 11.846], [7.881, 7.636, 6.15], [1.552, 8.604, 6.492], [7.14, 8.015, 10.808], [3.909, 5.56, 9.883], [4.148, 9.952, 6.325], [7.446, 9.609, 10.948], [4.067, 4.093, 10.555], [2.979, 3.093, 6.394], [3.934, 9.885, 12.689], [3.766, 5.393, 8.217], [9.77, 1.144, 8.582], [4.413, 2.364, 6.626], [4.109, 8.612, 13.739], [8.202, 1.289, 8.986], [6.479, 3.65, 11.434], [1.189, 4.68, 7.976], [5.832, 3.13, 6.318], [0.316, 10.655, 12.755], [2.469, 7.542, 7.357], [9.342, 5.638, 5.429], [1.343, 6.895, 11.158], [4.679, 0.473, 11.74], [9.357, 4.074, 5.876], [6.7, 7.83, 8.342], [0.802, 9.751, 7.356], [0.918, 6.92, 9.626], [0.252, 5.694, 8.837], [4.373, 0.968, 5.778], [9.897, 6.681, 7.837], [2.63, 5.498, 5.894], [7.548, 5.507, 9.858], [3.447, 0.871, 8.779], [9.532, 8.391, 14.205], [0.556, 10.009, 10.038], [4.616, 2.048, 12.268], [0.498, 5.832, 12.04], [7.42, 2.819, 6.598], [1.883, 1.278, 8.596], [7.35, 6.266, 13.399], [0.444, 3.66, 5.788], [4.423, 2.023, 8.214], [1.805, 4.212, 6.519], [0.62, 0.262, 8.595], [4.913, 9.119, 15.012], [3.784, 10.035, 7.918], [9.432, 7.019, 6.297], [6.34, 7.835, 6.764], [6.226, 10.407, 11.652], [10.118, 4.674, 9.883], [6.693, 6.908, 9.712], [0.964, 3.227, 11.829], [8.34, 2.939, 5.19], [7.462, 1.465, 7.531], [2.881, 6.333, 10.984], [3.901, 0.523, 10.304], [4.952, 3.601, 11.852], [10.478, 4.358, 11.474], [5.811, 6.048, 13.696], [3.541, 6.37, 6.942], [8.438, 3.956, 7.274], [7.652, 10.413, 9.57], [2.795, 9.296, 5.62], [7.807, 4.052, 10.65], [5.598, 9.187, 6.2], [8.93, 9.441, 11.615], [0.24, 7.899, 5.753], [0.08, 9.662, 11.545], [8.02, 3.939, 20.661], [3.855, 10.928, 16.949], [2.475, 7.462, 18.568], [9.173, 3.97, 16.884], [8.019, 10.94, 20.662], [4.181, 2.185, 21.158], [4.216, 4.055, 17.098], [1.516, 7.434, 22.253], [8.063, 2.187, 22.618], [10.548, 7.436, 20.859], [10.547, 3.936, 20.861], [8.034, 3.833, 18.527], [2.81, 5.685, 22.629], [1.516, 3.934, 22.254], [8.969, 6.941, 16.795], [2.654, 7.878, 13.962], [9.274, 2.19, 19.053], [8.063, 5.687, 22.616], [6.77, 3.934, 22.248], [0.946, 7.667, 17.011], [9.433, 5.685, 21.146], [2.826, 4.074, 18.506], [5.129, 5.879, 17.197], [9.589, 10.577, 14.559], [0.37, 2.185, 22.674], [1.476, 5.702, 18.579], [1.47, 9.239, 18.937], [5.624, 2.184, 22.679], [6.877, 2.32, 18.004], [6.372, 10.171, 17.951], [1.516, 10.934, 22.254], [0.369, 5.686, 22.675], [2.77, 7.438, 20.672], [6.759, 5.395, 18.318], [10.535, 5.509, 17.104], [9.266, 5.653, 19.014], [7.946, 11.106, 18.409], [10.546, 10.934, 20.863], [5.569, 5.821, 15.26], [3.652, 2.21, 19.033], [5.294, 10.935, 20.866], [6.77, 7.434, 22.247], [2.811, 2.188, 22.63], [5.623, 9.184, 22.679], [4.955, 9.184, 17.022], [9.433, 2.185, 21.146], [1.134, 0.914, 17.611], [2.768, 3.939, 20.671], [8.021, 7.439, 20.661], [7.959, 7.224, 18.43], [3.721, 7.416, 16.979], [2.811, 9.187, 22.628], [4.183, 9.184, 21.156], [9.061, 10.72, 16.712], [10.646, 9.572, 17.477], [5.623, 5.684, 22.679], [8.062, 9.186, 22.616], [1.359, 3.619, 17.191], [2.789, 10.878, 18.616], [0.845, 7.775, 14.898], [0.369, 9.184, 22.676], [5.294, 3.935, 20.866], [0.824, 9.738, 15.556], [6.77, 10.934, 22.248], [9.434, 9.185, 21.146], [10.501, 1.942, 14.745], [6.304, 7.653, 17.393], [9.062, 9.129, 18.868], [5.295, 7.434, 20.864], [4.181, 5.684, 21.158], [2.768, 10.941, 20.672], [3.968, 5.805, 19.029], [0.532, 5.841, 15.2], [8.535, 3.139, 14.528], [3.33, 6.136, 12.999], [0.799, 1.888, 12.934], [3.976, 9.139, 18.965], [7.994, 1.033, 14.092], [4.851, 4.774, 13.002], [4.916, 7.316, 13.089], [8.533, 7.528, 12.703], [8.239, 7.031, 15.061], [5.039, 2.181, 17.533], [2.093, 2.031, 15.687], [10.389, 2.407, 17.51]]}, "run_times": ["melt and quench of 2 cells with the learned potential PET-MAD, 64 runs (157 atoms): 3,296 to 5,521 s each on 4 vCPUs (AMD EPYC, Intel Xeon).", "r²SCAN relaxation, 126 runs (157 atoms): 100 to 691 s each on 16 vCPUs (AMD EPYC, Intel Xeon).", "HSE06 single point, 4 runs (157 atoms): 333 to 671 s each on 16 vCPUs (AMD EPYC, Intel Xeon)."]}